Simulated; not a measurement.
{"formula": "InAsSe3", "space_group": "Cmc2_1", "property": "dielectric response", "method": {"name": "r²SCAN perturbation theory for the field, and r²SCAN+rVV10 finite displacements for the vibrations, at 0 K", "program": "dft", "known_error": "In our tests against measurements, in r²SCAN, electronic permittivities of main-group and closed-shell compounds were typically 4% too high (65 crystals), and static ones from 20 to 40 were 16% off (20, mostly measured at room temperature)."}, "notes": ["In our tests on crystals that have gaps under 1.5 eV and no Pb or Bi, the electronic permittivity was up to 40% off.", "The indices and the reflectance, at normal incidence, hold well below the gap and above the vibrations, and the polarisability is by Clausius and Mossotti's relation. A single permittivity is a mean over directions, and the single index and the reflectance follow from the mean electronic permittivity. The principal indices are listed lowest first, and the birefringence is their spread.", "Tensors have x along a and y in the plane of a and b, and a Born tensor is that of the atom at its site's listed position, with a row for each direction of the field. An element's sites are numbered in the structure's order.", "The listed frequencies are harmonic, at Γ and transverse, with each degenerate set given once. Stability away from Γ wasn't calculated."], "caution": "Some of these results are doubtful; see the notes after them.", "structure": {"cell": {"a": 3.855, "b": 19.414, "c": 6.598}, "sites": [["In", "4a", 0, 0.162, 0], ["As", "4a", 0, 0.3522, 0.0001], ["Se", "4a", 0, 0.0791, 0.3424], ["Se", "4a", 0, 0.2502, 0.6535], ["Se", "4a", 0, 0.4164, 0.3236]], "relaxed_in": "r²SCAN+rVV10", "starting_structure": "a calculated one from the Alexandria database"}, "values": {"static_permittivity": 34.2, "electronic_permittivity": 12.0, "ionic_permittivity": 22.2, "refractive_index": 3.46, "principal_refractive_indices": [2.993, 3.45, 3.878], "birefringence": 0.885, "reflectance_below_the_gap": 0.304, "electronic_polarisability_Å3_per_formula_unit": 23.1, "static_permittivity_tensor": [[63.1, 0, 0], [0, 10.9, 0], [0, 0, 28.7]], "electronic_permittivity_tensor": [[15.0, 0, 0], [0, 8.96, 0], [0, 0, 11.9]], "born_charges_e": [{"site": "In", "mean": 3.58, "tensor": [[4.16, 0, 0], [0, 1.97, 0.37], [0, 0.06, 4.62]]}, {"site": "As", "mean": 3.84, "tensor": [[6.24, 0, 0], [0, 1.69, 0.49], [0, 0.62, 3.6]]}, {"site": "Se1", "mean": -2.37, "tensor": [[-4.66, 0, 0], [0, -0.37, -0.18], [0, -0.05, -2.08]]}, {"site": "Se2", "mean": -2.96, "tensor": [[-3.89, 0, 0], [0, -2.31, 0.05], [0, -0.61, -2.69]]}, {"site": "Se3", "mean": -2.1, "tensor": [[-1.85, 0, 0], [0, -0.99, -0.4], [0, -0.69, -3.46]]}], "infrared_active_frequencies_cm-1": [46, 63, 77, 78, 93, 98, 99, 113, 113, 124, 125, 139, 141, 153, 161, 173, 173, 185, 213, 226, 238, 250], "permittivity_that_each_adds": [0.02, 0.56, 0.0, 7.53, 1.52, 0.87, 5.75, 0.0, 0.03, 0.9, 0.18, 2.42, 0.1, 1.16, 0.29, 0.09, 0.01, 0.13, 0.42, 0.05, 0.16, 0.04], "other_optical_frequencies_cm-1": [33, 69, 102, 136, 166], "highest_polar_longitudinal_frequency_cm-1": 253}, "ground_state": {"method": "r²SCAN+rVV10", "program": "dft", "energy_above_hull_meV_per_atom": 4, "magnetic_order": "none"}, "notes_on_the_results": {"notes": ["Light that passes straight through the layers has indices of 3.450 and 3.878, which differ by 0.428. The least direct gap is only 1.43 eV in r²SCAN, whose gaps are usually too narrow, so the electronic permittivity and the figures that follow from it may be too large. In our tests r²SCAN's ε∞ was 7% above measurement in GaAs, but 29% in Cu₂O, whose band edge has d states.", "For a field straight across the layers the static permittivity is 10.9. Of the 22.2 that the ions add to the mean permittivity, 7.53 comes from the vibration at 78 cm⁻¹ (kinetic energy 64% As, 24% Se and 12% In), 5.75 from that at 99 cm⁻¹ (79% Se and 20% In) and 2.42 from that at 139 cm⁻¹ (77% Se and 16% As). The lowest vibration that adds 0.1 or more is at 63 cm⁻¹ (36% In, 35% Se and 29% As), and adds 0.56. The polar vibrations' mean frequency, weighted by what each adds and taken over inverse squares, is 94 cm⁻¹.", "The lowest optical vibration's kinetic energy is 43% As, 31% Se and 27% In, and the highest one's 48% As, 39% Se and 13% In.", "In this method a strain lowers the structure's energy, so it is mechanically unstable, and these values are for it undistorted.", "The remaining notes are on the crystal's structure and ground state.", "The crystal's relaxation moved far from the starting structure.", "At its size, the gap in r²SCAN+rVV10 is typically 20 to 40% too narrow, by our tests, and can be under half the real one."]}, "run_times": {"this_property": ["r²SCAN+rVV10 finite-difference Γ-point phonons with their ground state (10 atoms, 135 k-points): 2.7 min on 16 vCPUs (AMD EPYC).", "r²SCAN DFPT permittivity and Born charges with their ground state (10 atoms, 135 k-points, 288-point k-mesh for the density and further k-points of its own for the field's response): 4.1 min on 4 vCPUs (AMD EPYC 9R45).", "Together these used 60 vCPU-minutes."]}}